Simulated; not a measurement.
{"subject": "A step of wet etching: the Si–Si bond of Si(OH)₃–SiH₃, attacked in water by water, helped by F⁻, with 3 further water molecules", "context": "The cluster is a free molecule that stands for one site of silicon, with no lattice to hold it. The etchant is met in ammonium fluoride. Clusters and etchants are crossed systematically, so this needn't be a workable etch, and one step's rate isn't a film's etch rate.", "cluster_smiles": "O[Si:1](O)(O)[SiH3:2]", "etchant_smiles": "[OH2:3].[F-]", "numbered_atoms": "1 is the centre, 2 leaves it, and 3 or an atom like it attacks. Protons on N, O, S and halogens are free to move, so the names are of the starting forms.", "total_charge": -1, "method": {"search": "A learned potential (OrbMol-v2), with a correction for the solvent that we fitted to DFT, searched at random for the complexes, intermediates and saddles, with protons passing directly or by way of the other molecules. It kept only paths on which the named etchant breaks the named bond, though a water may bind the centre too, and which leave the cluster's other bonds whole. So an attack by another of the molecules, on another bond or on a capping group may be faster. Most of that search ran on a quicker network that we taught to copy the potential, which then refined the lowest. All structures are closed shells, so no path by way of radicals, or of the solid's own electrons and holes, was searched.", "structures_and_vibrations": "B3LYP-D4 in PySCF, in a C-PCM continuum of water with SMD's radii (but at least 2 Å for metals), then converged the lowest candidates, followed each saddle downhill to both its ends by relaxations in short steps, and gave the vibrations, by differences of its forces. Its basis is def2-SVP on H to F, and def2-TZVP on heavier atoms without the main groups' f functions, with diffuse functions on N, chalcogens and halogens. Every structure, vibration and energy here is from DFT or beyond. ", "energies": "Final energies are single points by PySCF, in the def2-TZVPD basis with density fitting, in SMD's continuum of water at 25 °C, with SMD18's radii for Br and I and at least 2 Å for each metal. Elements past Kr have def2's scalar-relativistic core potentials, and there is no other relativity, no spin–orbit coupling and no counterpoise correction. The second continuum is C-PCM, with 1.2 times the van der Waals radii (1.32 Å for H, and at least 2.4 Å for metals) and no surface tensions. The values in a vacuum are on the same structures. There most ions with two or more negative charges don't bind their last electrons, which only the basis holds in. CCSD(T) is a composite estimate of its basis limit in a vacuum, with ωB97M-V's solvation energy added: Hartree–Fock in quadruple zeta, MP2's correlation extrapolated from triple and quadruple zeta (both by PySCF), and Psi4's DLPNO-CCSD(T) less its local MP2 in triple zeta, with its normal cut-offs, but for a tight one on pairs and looser ones on triples. The bases are jun-cc-pV(n+d)Z for H, B to F and Al to Cl, cc-pwCVnZ for the d block, and aug-cc-pwCVnZ less its highest diffuse shell for the heavier p block, with core potentials from Cu on. The d block's outer cores and the heavier p block's d shells are correlated, and other cores are frozen. On 14 small reactions of ours, the local approximation was 0.014 eV (0.6% of their mean size) from canonical CCSD(T) on average, and at most 0.04 eV (3%), and bound every complex a little too weakly.", "charges_and_bond_orders": "Charges, Wiberg's bond orders (both in intrinsic atomic orbitals) and frontier levels are ωB97M-V's in SMD. Atoms are numbered by their lines in that point's own structure, and angles are in degrees.", "free_energies": "A free energy adds to each method's energy the zero-point and thermal terms of a rigid rotor and harmonic oscillator, with Grimme's free-rotor entropy for soft modes, at 1 mol/L. Each state is the lowest arrangement that was found for it, with no symmetry number or entropy of conformers, so values are for one bond. Changes of conformer and of hydrogen bonds, the moves of protons away from an intermediate's centre or within the reactants' and products' complexes, and a metal's uptake of water are all taken to be fast.", "barriers_and_rates": "The barrier is the largest rise in free energy along the path, from the separate reactants, their complex, or any intermediate that is reached before that rise's top. B3LYP-D4, with estimated thermal terms, judges which minima off the path are so reached. But where such a minimum seemed deep enough to raise the barrier, and its way in lay within about 30 kJ/mol of that top, ωB97M-V at 25 °C settles it for all methods. Every method's barrier is along the path that is lowest by ωB97M-V, which needn't be its own lowest. Rates are Eyring's, with no tunnelling or recrossing. The continuum is that of pure water at 25 °C at every temperature, which is a rough stand-in for a hot or concentrated bath, and its own entropy is counted in the energy. Bringing molecules together costs a gas's entropy here, so a barrier from the separate reactants probably grows too fast with temperature, by roughly 15 kJ/mol in 100 K, and these rates give no reliable activation energy."}, "known_errors": "These calculations missed their check against measurements, in every method. On 31 measured rates of molecules in water, ωB97M-V's barriers are 13 kJ/mol (17%) off on average, which is over a hundredfold in rate. It orders 49 of 53 clearly different pairs of molecules' rates rightly, but its differences are about as far off as the measured ones are large. Against 19 etch rates of Si, Ge and their compounds, each taken as one site's barrier, it's 27 kJ/mol (30%) off, and orders only 16 of 21 clear pairs rightly, so it doesn't predict selectivities. Its 22 activation energies are 30 kJ/mol (51%) too low on average. No molecule tested an oxidation, fluoride's attack on Si, or any bond of Si or Ge but Si–O, and nothing tested HfO₂, ZrO₂, a low-k film or any III–V compound but AlN. For Si–Si and Si–H bonds, ωB97M-V's barriers are 4 kJ/mol (5%) off on average against five etch rates of silicon, in baths with no oxidant. Water's own path also runs in such a bath, so a barrier above water's doesn't mean that this etchant slows the step. In our own tests, three new searches in place of the one, with an earlier and less thorough way of following them up, moved 102 barriers by 4 kJ/mol (6%) on average, 13 of them by over 10, and by at most 26. Converging and vibrating the structures again in a triple-zeta basis on every atom moved 21 smaller cases' barriers by 1.2 kJ/mol (1.4%) on average, and by at most 4. The forces leave out the grid's response. Adding it, on a finer grid, moved 34 structures' free energies by 0.3 kJ/mol on average (0.4% of a typical barrier), and by at most 3.", "separate_reactants": {"about": "The zero of every level is the cluster alone at 1 mol/L, and the etchant together with its waters at 1 mol/L, each in the continuum. The etchant's waters are arranged as in a further search, for forms with fewer hydrogen bonds, whose softer vibrations lower the free energy. ", "cluster": {"centre": "Si2", "centre's_charge": 1.56, "centre's_neighbours": [{"atoms": "Si2–Si5", "group": "SiH₃, which leaves", "length_ang": 2.341, "bond_order": 0.9, "charge": 0.3}, {"atoms": "Si2–O1", "group": "OH", "length_ang": 1.649, "bond_order": 0.74, "charge": -0.91, "hydrogen_bonds_accepted": 0, "angle_from_the_leaving_atom": 114}, {"atoms": "Si2–O3", "group": "OH", "length_ang": 1.648, "bond_order": 0.76, "charge": -0.91, "hydrogen_bonds_accepted": 0, "angle_from_the_leaving_atom": 105}, {"atoms": "Si2–O4", "group": "OH", "length_ang": 1.649, "bond_order": 0.74, "charge": -0.91, "hydrogen_bonds_accepted": 0, "angle_from_the_leaving_atom": 114}], "highest_filled_eV": -10.131, "lowest_empty_eV": 0.69}, "etchant_with_its_waters": {"molecules": "F⁻ + 4 H₂O", "highest_filled_eV": -11.175, "imaginary_modes_counted_as_real_per_cm": ["52i", "10i"]}}, "mechanism": "associative: the centre takes a new group, and the bond breaks afterwards", "lowest_path_found": [{"point": "the reactants' complex", "molecules": "Si₂H₆O₃ + F⁻ + 4 H₂O", "free_energy_at_25_C_kJ_per_mol": {"ωB97M-V": 26.3, "PBE0-D3(BJ)": 18.0, "r²SCAN-D4": 15.7, "LC-ωPBE-D3(BJ)": 30.2, "CCSD(T)": 30.9, "ωB97M-V in C-PCM": 14.2}, "energy_without_thermal_terms_by_ωB97M-V_kJ_per_mol": -58.4, "centre": "Si2", "centre's_charge": 1.51, "centre's_neighbours": [{"atoms": "Si2–Si5", "group": "SiH₃, which leaves", "length_ang": 2.339, "bond_order": 0.93, "charge": 0.32}, {"atoms": "Si2–O1", "group": "OH", "length_ang": 1.64, "bond_order": 0.78, "charge": -0.96, "hydrogen_bonds_accepted": 0, "angle_from_the_leaving_atom": 107}, {"atoms": "Si2–O3", "group": "OH", "length_ang": 1.648, "bond_order": 0.76, "charge": -0.95, "hydrogen_bonds_accepted": 0, "angle_from_the_leaving_atom": 108}, {"atoms": "Si2–O4", "group": "OH", "length_ang": 1.651, "bond_order": 0.76, "charge": -0.94, "hydrogen_bonds_accepted": 0, "angle_from_the_leaving_atom": 108}]}, {"point": "saddle 1", "what": "Between the two ends of its descents, Si2–O9 forms.", "unstable_mode_per_cm": "87i", "that_mode_mostly_changes": ["Si2–O9"], "free_energy_at_25_C_kJ_per_mol": {"ωB97M-V": 75.4, "PBE0-D3(BJ)": 78.0, "r²SCAN-D4": 71.3, "LC-ωPBE-D3(BJ)": 82.6, "CCSD(T)": 83.4, "ωB97M-V in C-PCM": 70.6}, "energy_without_thermal_terms_by_ωB97M-V_kJ_per_mol": -12.2, "centre": "Si2", "centre's_charge": 1.53, "centre's_neighbours": [{"atoms": "Si2–Si5", "group": "SiH₃, which leaves", "length_ang": 2.339, "bond_order": 0.9, "charge": 0.29}, {"atoms": "Si2–O1", "group": "OH", "length_ang": 1.705, "bond_order": 0.66, "charge": -0.94, "hydrogen_bonds_accepted": 0, "angle_from_the_leaving_atom": 103}, {"atoms": "Si2–O3", "group": "OH", "length_ang": 1.672, "bond_order": 0.7, "charge": -0.89, "hydrogen_bonds_accepted": 1, "angle_from_the_leaving_atom": 118}, {"atoms": "Si2–O4", "group": "OH", "length_ang": 1.669, "bond_order": 0.72, "charge": -0.92, "hydrogen_bonds_accepted": 0, "angle_from_the_leaving_atom": 116}, {"atoms": "Si2–O9", "group": "OH₂", "length_ang": 2.271, "bond_order": 0.21, "charge": -0.77, "hydrogen_bonds_accepted": 0, "angle_from_the_leaving_atom": 82}]}, {"point": "intermediate 1", "what": "an adduct", "molecules": "Si₂H₈O₄ + F⁻ + 3 H₂O", "free_energy_at_25_C_kJ_per_mol": {"ωB97M-V": 74.9, "PBE0-D3(BJ)": 75.2, "r²SCAN-D4": 67.9, "LC-ωPBE-D3(BJ)": 80.4, "CCSD(T)": 81.4, "ωB97M-V in C-PCM": 69.3}, "energy_without_thermal_terms_by_ωB97M-V_kJ_per_mol": -15.3, "centre": "Si2", "centre's_charge": 1.53, "centre's_neighbours": [{"atoms": "Si2–Si5", "group": "SiH₃, which leaves", "length_ang": 2.355, "bond_order": 0.87, "charge": 0.25}, {"atoms": "Si2–O1", "group": "OH", "length_ang": 1.743, "bond_order": 0.61, "charge": -0.95, "hydrogen_bonds_accepted": 0, "angle_from_the_leaving_atom": 96}, {"atoms": "Si2–O3", "group": "OH", "length_ang": 1.685, "bond_order": 0.68, "charge": -0.89, "hydrogen_bonds_accepted": 1, "angle_from_the_leaving_atom": 120}, {"atoms": "Si2–O4", "group": "OH", "length_ang": 1.681, "bond_order": 0.7, "charge": -0.92, "hydrogen_bonds_accepted": 0, "angle_from_the_leaving_atom": 119}, {"atoms": "Si2–O9", "group": "OH₂", "length_ang": 1.987, "bond_order": 0.34, "charge": -0.74, "hydrogen_bonds_accepted": 0, "angle_from_the_leaving_atom": 89}]}, {"point": "saddle 2", "what": "Between the two ends of its descents, Si2–Si5 breaks and H12 moves from O3 to F7.", "unstable_mode_per_cm": "139i", "that_mode_mostly_changes": ["Si2–Si5"], "free_energy_at_25_C_kJ_per_mol": {"ωB97M-V": 89.3, "PBE0-D3(BJ)": 87.7, "r²SCAN-D4": 83.8, "LC-ωPBE-D3(BJ)": 108.6, "CCSD(T)": 100.6, "ωB97M-V in C-PCM": 73.4}, "energy_without_thermal_terms_by_ωB97M-V_kJ_per_mol": 12.1, "centre": "Si2", "centre's_charge": 1.8, "centre's_neighbours": [{"atoms": "Si2–Si5", "group": "SiH₃, which leaves", "length_ang": 3.033, "bond_order": 0.36, "charge": -0.19}, {"atoms": "Si2–O1", "group": "OH", "length_ang": 1.67, "bond_order": 0.69, "charge": -0.88, "hydrogen_bonds_accepted": 1, "angle_from_the_leaving_atom": 84}, {"atoms": "Si2–O3", "group": "OH", "length_ang": 1.699, "bond_order": 0.6, "charge": -0.85, "hydrogen_bonds_accepted": 1, "angle_from_the_leaving_atom": 178}, {"atoms": "Si2–O4", "group": "OH", "length_ang": 1.658, "bond_order": 0.73, "charge": -0.91, "hydrogen_bonds_accepted": 0, "angle_from_the_leaving_atom": 84}, {"atoms": "Si2–O8", "group": "OH", "length_ang": 1.656, "bond_order": 0.73, "charge": -0.91, "hydrogen_bonds_accepted": 0, "angle_from_the_leaving_atom": 84}], "other_changing_bonds": [{"atoms": "O3–H12", "length_ang": 1.37, "bond_order": 0.28}, {"atoms": "F7–H12", "length_ang": 1.031, "bond_order": 0.53}]}, {"point": "intermediate 2", "what": "an intermediate with the bond broken and a new group on the centre", "molecules": "SiH₄O₄ + SiH₃⁻ + HF + 3 H₂O", "free_energy_at_25_C_kJ_per_mol": {"ωB97M-V": 56.0, "PBE0-D3(BJ)": 51.3, "r²SCAN-D4": 44.0, "LC-ωPBE-D3(BJ)": 77.1, "CCSD(T)": 69.0, "ωB97M-V in C-PCM": 42.8}, "energy_without_thermal_terms_by_ωB97M-V_kJ_per_mol": -16.9, "centre": "Si2", "centre's_charge": 1.94, "centre's_neighbours": [{"atoms": "Si2–Si5", "group": "SiH₃, which leaves", "length_ang": 4.587, "bond_order": 0, "charge": -0.27}, {"atoms": "Si2–O1", "group": "OH", "length_ang": 1.65, "bond_order": 0.71, "charge": -0.89, "hydrogen_bonds_accepted": 1, "angle_from_the_leaving_atom": 43}, {"atoms": "Si2–O3", "group": "OH", "length_ang": 1.628, "bond_order": 0.77, "charge": -0.95, "hydrogen_bonds_accepted": 0, "angle_from_the_leaving_atom": 136}, {"atoms": "Si2–O4", "group": "OH", "length_ang": 1.625, "bond_order": 0.78, "charge": -0.94, "hydrogen_bonds_accepted": 0, "angle_from_the_leaving_atom": 70}, {"atoms": "Si2–O8", "group": "OH", "length_ang": 1.639, "bond_order": 0.74, "charge": -0.92, "hydrogen_bonds_accepted": 0, "angle_from_the_leaving_atom": 113}]}, {"point": "saddle 3", "what": "Between the two ends of its descents, H19 moves from O8 to Si5, H20 moves from O10 to O8 and H24 moves from F7 to O10.", "unstable_mode_per_cm": "889i", "that_mode_mostly_changes": ["O8–H19", "Si5–H19"], "free_energy_at_25_C_kJ_per_mol": {"ωB97M-V": 57.4, "PBE0-D3(BJ)": 48.9, "r²SCAN-D4": 34.4, "LC-ωPBE-D3(BJ)": 73.0, "CCSD(T)": 72.5, "ωB97M-V in C-PCM": 50.2}, "energy_without_thermal_terms_by_ωB97M-V_kJ_per_mol": -5.4, "centre": "Si2", "centre's_charge": 1.92, "centre's_neighbours": [{"atoms": "Si2–Si5", "group": "SiH₃, which leaves", "length_ang": 4.108, "bond_order": 0, "charge": -0.09}, {"atoms": "Si2–O1", "group": "OH", "length_ang": 1.635, "bond_order": 0.75, "charge": -0.95, "hydrogen_bonds_accepted": 0, "angle_from_the_leaving_atom": 75}, {"atoms": "Si2–O3", "group": "OH", "length_ang": 1.638, "bond_order": 0.76, "charge": -0.95, "hydrogen_bonds_accepted": 0, "angle_from_the_leaving_atom": 145}, {"atoms": "Si2–O4", "group": "OH", "length_ang": 1.646, "bond_order": 0.73, "charge": -0.92, "hydrogen_bonds_accepted": 0, "angle_from_the_leaving_atom": 103}, {"atoms": "Si2–O8", "group": "OH", "length_ang": 1.633, "bond_order": 0.76, "charge": -0.94, "hydrogen_bonds_accepted": 1, "angle_from_the_leaving_atom": 42}], "other_changing_bonds": [{"atoms": "Si5–H19", "length_ang": 1.922, "bond_order": 0.45}, {"atoms": "F7–H24", "length_ang": 1.2, "bond_order": 0.36}, {"atoms": "O8–H19", "length_ang": 1.163, "bond_order": 0.46}, {"atoms": "O8–H20", "length_ang": 1.495, "bond_order": 0.2}, {"atoms": "O10–H20", "length_ang": 1.039, "bond_order": 0.63}, {"atoms": "O10–H24", "length_ang": 1.154, "bond_order": 0.47}]}, {"point": "the products' complex", "molecules": "SiH₄O₄ + SiH₄ + F⁻ + 3 H₂O", "free_energy_at_25_C_kJ_per_mol": {"ωB97M-V": -88.5, "PBE0-D3(BJ)": -74.8, "r²SCAN-D4": -91.2, "LC-ωPBE-D3(BJ)": -73.9, "CCSD(T)": -79.8, "ωB97M-V in C-PCM": -97.7}, "energy_without_thermal_terms_by_ωB97M-V_kJ_per_mol": -165.0, "centre": "Si2", "centre's_charge": 1.93, "centre's_neighbours": [{"atoms": "Si2–Si5", "group": "SiH₄, which leaves", "length_ang": 4.029, "bond_order": 0, "charge": 0.58}, {"atoms": "Si2–O1", "group": "OH", "length_ang": 1.632, "bond_order": 0.76, "charge": -0.94, "hydrogen_bonds_accepted": 0}, {"atoms": "Si2–O3", "group": "OH", "length_ang": 1.634, "bond_order": 0.76, "charge": -0.95, "hydrogen_bonds_accepted": 0}, {"atoms": "Si2–O4", "group": "OH", "length_ang": 1.643, "bond_order": 0.73, "charge": -0.92, "hydrogen_bonds_accepted": 0}, {"atoms": "Si2–O8", "group": "OH", "length_ang": 1.634, "bond_order": 0.76, "charge": -0.95, "hydrogen_bonds_accepted": 0}]}], "barrier": {"at_25_C_kJ_per_mol": {"ωB97M-V": 89.3, "PBE0-D3(BJ)": 87.7, "r²SCAN-D4": 83.8, "LC-ωPBE-D3(BJ)": 108.6, "CCSD(T)": 100.6, "ωB97M-V in C-PCM": 73.4}, "range_over_the_methods_kJ_per_mol": 35.2, "that_range_as_percent_of_ωB97M-V's_barrier": 39, "by_ωB97M-V_it_runs": "from the separate reactants to saddle 2", "its_parts_by_ωB97M-V_kJ_per_mol": {"energy_in_a_vacuum": -84.9, "the_continuum": 96.9, "zero_point_energy": 10.6, "thermal_enthalpy": -8.0, "minus_T_times_entropy": 74.7}, "the_same_rise_by_the_structures'_B3LYP-D4_kJ_per_mol": 104.7}, "rates": [{"celsius": 25, "barrier_by_ωB97M-V_kJ_per_mol": 89.3, "log10_of_the_rate_per_second_with_1_mol_per_L_of_etchant": {"ωB97M-V": -2.9, "PBE0-D3(BJ)": -2.6, "r²SCAN-D4": -1.9, "LC-ωPBE-D3(BJ)": -6.2, "CCSD(T)": -4.8, "ωB97M-V in C-PCM": -0.1}, "log10_of_the_dilute_rate_constant_from_the_separate_reactants_by_ωB97M-V_L_per_mol_s": -2.9}, {"celsius": 80, "barrier_by_ωB97M-V_kJ_per_mol": 102.4, "log10_of_the_rate_per_second_with_1_mol_per_L_of_etchant": {"ωB97M-V": -2.3, "PBE0-D3(BJ)": -2.0, "r²SCAN-D4": -1.5, "LC-ωPBE-D3(BJ)": -5.1, "CCSD(T)": -4.0, "ωB97M-V in C-PCM": 0.1}}], "another_path": {"mechanism": "associative: the centre takes a new group, and the bond breaks afterwards", "points": ["the reactants' complex", {"point": "saddle 4", "what": "Between the two ends of its descents, Si2–O8 forms and H19 moves from O8 to F7.", "unstable_mode_per_cm": "142i", "that_mode_mostly_changes": ["Si2–O8", "F7–H19"], "free_energy_at_25_C_kJ_per_mol": {"ωB97M-V": 94.0, "PBE0-D3(BJ)": 93.5, "r²SCAN-D4": 88.5, "LC-ωPBE-D3(BJ)": 98.5, "CCSD(T)": 101.7, "ωB97M-V in C-PCM": 82.8}, "energy_without_thermal_terms_by_ωB97M-V_kJ_per_mol": 11.4, "centre": "Si2", "centre's_charge": 1.5, "centre's_neighbours": [{"atoms": "Si2–Si5", "group": "SiH₃, which leaves", "length_ang": 2.341, "bond_order": 0.89, "charge": 0.3}, {"atoms": "Si2–O1", "group": "OH", "length_ang": 1.711, "bond_order": 0.62, "charge": -0.89, "hydrogen_bonds_accepted": 1, "angle_from_the_leaving_atom": 101}, {"atoms": "Si2–O3", "group": "OH", "length_ang": 1.675, "bond_order": 0.7, "charge": -0.88, "hydrogen_bonds_accepted": 1, "angle_from_the_leaving_atom": 119}, {"atoms": "Si2–O4", "group": "OH", "length_ang": 1.67, "bond_order": 0.71, "charge": -0.88, "hydrogen_bonds_accepted": 1, "angle_from_the_leaving_atom": 119}, {"atoms": "Si2–O8", "group": "OH₂", "length_ang": 2.197, "bond_order": 0.27, "charge": -0.81, "hydrogen_bonds_accepted": 0, "angle_from_the_leaving_atom": 82}], "other_changing_bonds": [{"atoms": "F7–H19", "length_ang": 1.26, "bond_order": 0.31}, {"atoms": "O8–H19", "length_ang": 1.112, "bond_order": 0.54}]}, {"point": "intermediate 3", "what": "an adduct", "molecules": "Si₂H₇O₄⁻ + HF + 3 H₂O", "free_energy_at_25_C_kJ_per_mol": {"ωB97M-V": 84.8, "PBE0-D3(BJ)": 83.1, "r²SCAN-D4": 77.9, "LC-ωPBE-D3(BJ)": 90.5, "CCSD(T)": 88.8, "ωB97M-V in C-PCM": 72.1}, "energy_without_thermal_terms_by_ωB97M-V_kJ_per_mol": -1.6, "centre": "Si2", "centre's_charge": 1.52, "centre's_neighbours": [{"atoms": "Si2–Si5", "group": "SiH₃, which leaves", "length_ang": 2.36, "bond_order": 0.86, "charge": 0.26}, {"atoms": "Si2–O1", "group": "OH", "length_ang": 1.765, "bond_order": 0.55, "charge": -0.9, "hydrogen_bonds_accepted": 1, "angle_from_the_leaving_atom": 92}, {"atoms": "Si2–O3", "group": "OH", "length_ang": 1.699, "bond_order": 0.67, "charge": -0.89, "hydrogen_bonds_accepted": 1, "angle_from_the_leaving_atom": 120}, {"atoms": "Si2–O4", "group": "OH", "length_ang": 1.692, "bond_order": 0.68, "charge": -0.88, "hydrogen_bonds_accepted": 1, "angle_from_the_leaving_atom": 121}, {"atoms": "Si2–O8", "group": "OH", "length_ang": 1.87, "bond_order": 0.47, "charge": -0.84, "hydrogen_bonds_accepted": 1, "angle_from_the_leaving_atom": 91}]}, {"point": "saddle 5", "what": "Between the two ends of its descents, Si2–Si5 breaks.", "unstable_mode_per_cm": "148i", "that_mode_mostly_changes": ["Si2–Si5"], "free_energy_at_25_C_kJ_per_mol": {"ωB97M-V": 91.3, "PBE0-D3(BJ)": 88.8, "r²SCAN-D4": 87.3, "LC-ωPBE-D3(BJ)": 109.5, "CCSD(T)": 99.6, "ωB97M-V in C-PCM": 73.8}, "energy_without_thermal_terms_by_ωB97M-V_kJ_per_mol": 14.1, "centre": "Si2", "centre's_charge": 1.79, "centre's_neighbours": [{"atoms": "Si2–Si5", "group": "SiH₃, which leaves", "length_ang": 2.993, "bond_order": 0.39, "charge": -0.17}, {"atoms": "Si2–O1", "group": "OH", "length_ang": 1.673, "bond_order": 0.69, "charge": -0.88, "hydrogen_bonds_accepted": 1, "angle_from_the_leaving_atom": 84}, {"atoms": "Si2–O3", "group": "OH", "length_ang": 1.691, "bond_order": 0.62, "charge": -0.86, "hydrogen_bonds_accepted": 1, "angle_from_the_leaving_atom": 178}, {"atoms": "Si2–O4", "group": "OH", "length_ang": 1.672, "bond_order": 0.69, "charge": -0.88, "hydrogen_bonds_accepted": 1, "angle_from_the_leaving_atom": 84}, {"atoms": "Si2–O8", "group": "OH", "length_ang": 1.658, "bond_order": 0.73, "charge": -0.91, "hydrogen_bonds_accepted": 0, "angle_from_the_leaving_atom": 84}]}, "intermediate 2", "saddle 3", "the products' complex"], "barrier_at_25_C_kJ_per_mol": {"ωB97M-V": 94.0, "PBE0-D3(BJ)": 93.5, "r²SCAN-D4": 88.5, "LC-ωPBE-D3(BJ)": 109.5, "CCSD(T)": 101.7, "ωB97M-V in C-PCM": 82.8}}, "net_reaction": {"about": "That bond's reaction with the neutral reagent, between separate molecules in the continuum with no explicit water, each at 1 mol/L but for water, which is pure. Against eight measured equilibria, ωB97M-V's net reactions are 28 kJ/mol (109%) too favourable for the four in which HF replaces a borate's OH, and 6 (47%) off on average for the rest.", "smiles": "O + O[Si](O)(O)[SiH3] >> O[Si](O)(O)O + [SiH4]", "free_energy_at_25_C_kJ_per_mol": {"ωB97M-V": -129.6, "PBE0-D3(BJ)": -109.9, "r²SCAN-D4": -124.5, "LC-ωPBE-D3(BJ)": -115.9, "CCSD(T)": -125.7, "ωB97M-V in C-PCM": -133.7}, "energy_without_thermal_terms_by_ωB97M-V_kJ_per_mol": -115.5}, "other_saddles_or_held_points": {"about": "These are the structures' own B3LYP-D4 energies, with no thermal terms, above the reactants' complex. None is on the paths above.", "list": [{"between": ["the reactants' complex", "an adduct"], "is_a_saddle": true, "energy_kJ_per_mol": 44.9, "changing_bonds_ang": ["Si–F 2.28"]}]}, "starts_in_the_search": 8348, "series": ["Si–SiH₃, with OH or SiH₃ on the centre, in which what changes is the number of SiH₃ groups on the centre", "Si–SiH₃, with H or OH on the centre, in which what changes is the number of OH groups on the centre", "Si–SiH₃, with OH or F on the centre, in which what changes is the number of F groups on the centre", "M(OH)₃–M′H₃, in which what changes is the elements M and M′", "Si(OH)₃ bound to a larger piece of Si or SiGe, in which what changes is the group that leaves", "Si(OH)₃ bound to a substituted Si, in which what changes is the group that leaves", "Si(OH)₃ bound to a dopant, in which what changes is the group that leaves", "Si(OH)₃–SiH₃ with each etchant"], "structures_ang": {"the separate cluster": ["O -1.732 -1.015 0.006", "Si -0.203 -0.495 -0.323", "O 0.936 -1.598 0.124", "O -0.298 -0.325 -1.960", "Si 0.374 1.481 0.791", "H -1.951 -1.254 0.920", "H 0.886 -2.505 -0.220", "H 0.492 -0.037 -2.441", "H 0.319 1.281 2.263", "H -0.574 2.564 0.421", "H 1.750 1.904 0.418"], "the reactants' complex": ["O 0.026 1.323 1.488", "Si 0.624 1.661 -0.002", "O 1.882 0.671 -0.390", "O -0.549 1.571 -1.160", "Si 1.405 3.864 0.053", "O -1.363 -0.936 -1.827", "F -0.863 -0.984 2.051", "O -2.744 -1.559 0.388", "O 0.787 -2.831 1.314", "O 1.210 -1.800 -1.201", "H -0.324 0.400 1.706", "H 1.679 -0.254 -0.709", "H -0.875 0.680 -1.450", "H 0.315 4.808 0.423", "H 1.937 4.279 -1.274", "H 2.498 4.018 1.052", "H -1.941 -1.223 -1.066", "H -1.872 -1.103 -2.634", "H -2.938 -2.502 0.489", "H -2.037 -1.359 1.070", "H 0.175 -2.117 1.654", "H 1.586 -2.764 1.857", "H 1.084 -2.237 -0.322", "H 0.297 -1.606 -1.513"], "saddle 1": ["O 0.024 -0.662 -3.398", "Si -0.151 -0.751 -1.704", "O -1.807 -0.523 -1.695", "O 0.385 -2.302 -1.399", "Si 1.211 0.989 -0.939", "O 0.751 0.988 3.228", "F -1.497 0.981 1.979", "O -2.931 1.594 -0.140", "O -0.581 -0.942 0.517", "O 1.523 -1.461 2.259", "H 0.928 -0.635 -3.743", "H -2.171 -0.404 -2.586", "H 0.663 -2.773 -2.199", "H 2.210 0.506 0.050", "H 0.405 2.056 -0.288", "H 1.968 1.626 -2.055", "H -0.129 1.046 2.750", "H 1.289 1.702 2.855", "H -2.425 1.437 0.698", "H -2.597 0.887 -0.729", "H 0.188 -1.247 1.053", "H -0.967 -0.182 1.044", "H 2.365 -1.362 1.790", "H 1.345 -0.567 2.650"], "intermediate 1": ["O -0.019 -0.681 -3.235", "Si -0.188 -0.745 -1.502", "O -1.860 -0.561 -1.608", "O 0.466 -2.277 -1.276", "Si 1.162 1.131 -1.050", "O 0.748 0.742 3.385", "F -1.236 1.118 1.763", "O -3.052 1.542 -0.117", "O -0.569 -0.904 0.442", "O 1.448 -1.570 2.103", "H 0.889 -0.661 -3.569", "H -2.148 -0.440 -2.525", "H 0.784 -2.673 -2.101", "H 1.842 1.100 0.274", "H 0.350 2.382 -1.091", "H 2.227 1.287 -2.083", "H -0.019 0.956 2.781", "H 1.383 1.463 3.255", "H -2.427 1.484 0.646", "H -2.728 0.827 -0.703", "H 0.200 -1.244 0.975", "H -0.881 -0.071 0.943", "H 2.313 -1.469 1.677", "H 1.314 -0.733 2.617"], "saddle 2": ["O 0.616 -0.227 0.736", "Si 0.372 -0.832 -0.801", "O -0.549 0.467 -1.395", "O -0.797 -1.994 -0.984", "Si 2.071 -3.138 0.195", "O -2.121 2.753 1.597", "F 0.389 2.652 -1.720", "O 1.579 -0.651 -1.922", "O -2.917 0.914 -0.249", "O 0.563 2.527 1.108", "H 1.163 -0.792 1.304", "H -0.009 1.707 -1.606", "H -0.527 -2.872 -0.675", "H 2.598 -3.094 1.618", "H 3.365 -3.448 -0.535", "H 1.456 -4.526 0.205", "H -2.285 2.509 2.521", "H -1.137 2.701 1.486", "H 2.313 -1.272 -1.807", "H -3.241 0.120 0.203", "H -1.448 0.596 -0.979", "H -2.691 1.552 0.476", "H 0.633 1.546 1.054", "H 0.604 2.803 0.173"], "intermediate 2": ["O -1.072 -0.932 0.534", "Si -1.374 -1.039 -1.084", "O -0.427 -2.234 -1.653", "O -1.171 0.396 -1.821", "Si -0.917 2.303 2.025", "O 0.772 1.927 -0.756", "F 2.096 -1.609 -2.128", "O -2.936 -1.431 -1.388", "O 2.540 -0.062 -0.410", "O 1.406 -1.259 1.685", "H -1.418 -0.159 1.029", "H 0.528 -2.045 -1.832", "H -0.451 0.999 -1.497", "H -1.983 3.355 2.312", "H -0.410 2.146 3.454", "H -1.881 1.102 2.070", "H 1.032 2.771 -1.159", "H 0.329 2.165 0.131", "H 1.636 -2.198 1.753", "H -3.253 -2.308 -1.124", "H 2.323 -0.869 -1.331", "H 2.197 -0.505 0.420", "H 1.943 0.727 -0.546", "H 0.492 -1.241 1.315"], "saddle 3": ["O 1.594 -1.207 0.674", "Si 1.878 0.097 -0.272", "O 1.975 -0.291 -1.861", "O 3.370 0.602 0.204", "Si -0.558 1.491 2.727", "O -1.032 -1.763 1.020", "F -2.087 -0.934 -1.329", "O 0.736 1.245 -0.059", "O -0.027 -1.856 -2.788", "O -1.371 1.301 -1.462", "H 0.640 -1.450 0.814", "H 1.248 -0.858 -2.232", "H 3.755 1.368 -0.245", "H -1.419 0.272 3.035", "H -1.569 2.577 3.039", "H 0.267 1.529 3.997", "H -1.469 -1.472 0.186", "H -1.292 -1.097 1.682", "H 0.298 1.384 1.009", "H -0.494 1.323 -0.906", "H -0.823 -1.600 -2.265", "H 0.145 -2.780 -2.551", "H -2.000 1.899 -1.023", "H -1.765 0.220 -1.393"], "the products' complex": ["O 0.882 -0.692 0.983", "Si 1.736 -0.012 -0.231", "O 2.145 -1.083 -1.395", "O 3.187 0.461 0.379", "Si -0.019 1.839 2.889", "O -1.468 -1.881 0.554", "F -2.019 -1.157 -1.851", "O 0.975 1.292 -0.855", "O 0.165 -1.739 -3.081", "O -1.676 1.294 -1.141", "H -0.010 -1.106 0.817", "H 1.429 -1.351 -2.036", "H 3.169 1.073 1.130", "H 1.328 2.095 2.325", "H 0.002 0.619 3.729", "H -0.401 2.996 3.741", "H -1.735 -1.626 -0.378", "H -2.158 -1.515 1.127", "H -1.017 1.698 1.804", "H -0.020 1.299 -0.935", "H -0.703 -1.538 -2.619", "H 0.142 -2.690 -3.266", "H -2.074 1.373 -0.260", "H -1.861 0.351 -1.428"], "saddle 4": ["O 1.284 -0.050 1.034", "Si 0.446 -0.558 -0.369", "O 0.749 0.819 -1.275", "O -1.017 -0.647 0.431", "Si 1.591 -2.534 -0.880", "O -0.351 3.177 -0.092", "F -2.594 0.228 -2.678", "O -0.792 -1.191 -2.070", "O 0.481 1.214 3.314", "O -1.820 1.676 1.803", "H 2.220 0.160 0.903", "H 0.394 0.801 -2.176", "H -1.739 -1.043 -0.077", "H 2.934 -2.585 -0.237", "H 0.818 -3.708 -0.386", "H 1.789 -2.714 -2.345", "H 0.085 2.420 -0.534", "H -0.913 2.746 0.590", "H -1.632 -0.526 -2.367", "H -0.312 -1.412 -2.882", "H 0.378 0.543 4.004", "H 0.789 0.716 2.515", "H -1.676 0.851 1.291", "H -1.113 1.618 2.485"], "intermediate 3": ["O 1.169 -0.112 0.937", "Si 0.309 -0.587 -0.529", "O 0.747 0.859 -1.304", "O -1.118 -0.622 0.381", "Si 1.643 -2.516 -0.795", "O -0.282 3.158 -0.028", "F -2.568 0.264 -2.767", "O -0.737 -1.087 -1.997", "O 0.506 1.080 3.257", "O -1.816 1.653 1.816", "H 2.094 0.120 0.777", "H 0.422 0.927 -2.214", "H -1.879 -0.973 -0.102", "H 3.073 -2.274 -0.445", "H 1.168 -3.593 0.124", "H 1.632 -3.106 -2.167", "H 0.132 2.395 -0.485", "H -0.867 2.731 0.637", "H -1.776 -0.314 -2.441", "H -0.238 -1.398 -2.766", "H 0.416 0.385 3.926", "H 0.756 0.603 2.419", "H -1.677 0.842 1.274", "H -1.108 1.564 2.492"], "saddle 5": ["O 1.331 0.238 0.709", "Si 0.596 0.011 -0.776", "O -0.241 1.481 -0.819", "O -0.748 -0.982 -0.811", "Si 2.115 -2.567 -0.774", "O 0.002 1.265 2.917", "F 0.406 3.509 -1.979", "O 1.438 0.320 -2.170", "O -2.013 1.966 1.150", "O -3.160 -0.458 0.437", "H 1.897 -0.502 0.978", "H 0.151 2.658 -1.500", "H -0.536 -1.927 -0.769", "H 3.091 -2.808 -1.909", "H 1.328 -3.862 -0.831", "H 3.016 -2.865 0.409", "H -0.204 0.521 3.502", "H 0.514 0.869 2.173", "H 2.052 -0.384 -2.422", "H -2.541 1.149 0.992", "H -0.898 1.681 -0.098", "H -1.407 1.737 1.893", "H -2.340 -0.680 -0.064", "H -3.851 -0.371 -0.237"]}, "run_times": ["search by a learned potential (OrbMol-v2) plus a model of solvation (24 atoms): 589 s on 32 vCPUs (AMD EPYC).", "convergence of saddles, with the descents to their ends, by B3LYP-D4 in C-PCM water, in PySCF, 9 runs (24 atoms): 97 to 1,131 s each on 8 vCPUs (AMD EPYC, Intel Xeon).", "relaxation of the lowest candidates by B3LYP-D4 in C-PCM water, in PySCF, 6 runs (24 atoms): 43 to 459 s each on 8 vCPUs (AMD EPYC, Intel Xeon).", "vibrations by B3LYP-D4 in C-PCM water, in PySCF, 10 runs (24 atoms): 530 to 855 s each on 16 vCPUs (AMD EPYC, Intel Xeon).", "search by a learned potential (OrbMol-v2) plus a model of solvation, 2 runs (11 to 13 atoms): 36 to 417 s each on 16 vCPUs (AMD EPYC).", "relaxation of the lowest candidates by B3LYP-D4 in C-PCM water, in PySCF, 5 runs (3 to 13 atoms): 15 to 125 s each on 4 vCPUs (AMD EPYC).", "vibrations by B3LYP-D4 in C-PCM water, in PySCF, 5 runs (3 to 13 atoms): 7 to 176 s each on 4 vCPUs (AMD EPYC).", "search by a learned potential (OrbMol-v2) plus a model of solvation, 3 runs (3 to 9 atoms): 10 to 208 s each on 4 vCPUs (AMD EPYC).", "def2-TZVPD single points in PySCF, in four functionals in SMD water, and in ωB97M-V also in C-PCM and a vacuum, 15 runs (3 to 24 atoms): 18 to 926 s each on 4 vCPUs (AMD EPYC, Intel Xeon)."]}